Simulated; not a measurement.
{"formula": "CaFeNiP2", "space_group": "I-4m2", "property": "Bader charges", "method": {"name": "r²SCAN, with Bader's analysis of the density", "program": "our DFT code", "known_error": "In our tests on over 100 crystals, our DFT code's and VASP's mean charges of an element differed by 0.01 e in the median, and by about 0.3 e at most, in perchlorates, where our DFT code's match a calculation with all the electrons."}, "notes": ["A Bader charge is not an oxidation state: in a salt it's usually smaller, and in an alloy it also counts how the atoms share the space.", "Our own script averages the atoms' charges, and gives any maximum of the density on a bond between two like atoms of a non-metal or metalloid to those atoms.", "Electrons between the atoms, as in an electride, count as an atom's unless the density has a maximum there.", "The remaining notes are on the crystal's structure and ground state.", "r²SCAN puts the magnetic metals Cr, Fe and Co too low in energy beside many of their compounds, so one that has been made can seem unstable, most of all where that element is among its competing phases.", "r²SCAN can give a metal moments that are too large, or that the real one lacks, and can choose the wrong order."], "structure": {"cell": {"a": 3.878, "c": 9.858}, "sites": [["Ca", "2a", 0, 0, 0], ["Fe", "2c", 0, 0.5, 0.25], ["Ni", "2d", 0, 0.5, 0.75], ["P", "4e", 0, 0, 0.3668]], "relaxed_in": "r²SCAN", "starting_structure": "a calculated one from the Open Quantum Materials Database"}, "values": {"mean_charges_e": {"Ca": 1.4, "Fe": 0.4, "Ni": -0.02, "P": -0.89}, "mean_basin_volumes_Å3": {"Ca": 12.4, "Fe": 11.6, "Ni": 12.2, "P": 18.9}}, "ground_state": {"method": "r²SCAN", "program": "our DFT code", "energy_above_hull_meV_per_atom": 3, "magnetic_order": "antiferromagnetic"}, "run_times": {"this_property": ["Our DFT code, r²SCAN single point with Bader charges (10 atoms, 640 k-points, spin-polarised): 24 s on 16 vCPUs (AMD EPYC)."]}}